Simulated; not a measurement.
{"formula": "Ti2AlN", "space_group": "P6_3/mmc", "property": "dilute substitutional solute", "of": {"solute": "Mg"}, "method": {"name": "r²SCAN supercell, relaxed in a fixed cell and corrected for its strain", "program": "dft", "known_error": "In pure non-magnetic metals, plain r²SCAN missed 22 measured heats of solution by 0.13 eV on average and up to 0.5, 32 changes of volume by 0.6 Å³ and up to 3.8, with transition metals' the worst, and 18 bindings with a vacancy by 0.07 eV and up to 0.2, and all three heats at saturation were 0.3 to 0.7 eV too high; no compound was checked."}, "notes": ["One atom of Mg took the place of one of Al or Ti or N in a supercell of 96 atoms that repeats every 10.3 Å, and the atoms were relaxed in the fixed cell. Each of three unlike sites was calculated.", "No site between the atoms was calculated. Each relaxation kept its starting symmetry, so a lower form with less would have been missed. Zero-point motion and the entropy of vibrations are left out."], "structure": {"cell": {"a": 2.976, "c": 13.622}, "sites": [["Ti", "4f", "1/3", "2/3", 0.5856], ["Al", "2c", "1/3", "2/3", 0.25], ["N", "2a", 0, 0, 0]], "relaxed_in": "r²SCAN", "starting_structure": "a calculated one from the Materials Project"}, "values": {"replaces": "Al", "heat_of_solution_from_its_element_eV": 0.42, "chemical_potential_of_the_replaced_atom_for_that_heat_from_its_element_eV": -0.78, "heat_of_solution_at_saturation_eV": 0.42, "change_of_volume_Å3_per_solute_atom": 4.2}, "ground_state": {"method": "r²SCAN", "program": "dft", "energy_above_hull_meV_per_atom": 0, "magnetic_order": "none"}, "notes_on_the_results": {"notes": ["Its heat of solution on Al is 0.42 eV, counted from hcp Mg (space group P6_3/mmc). That is for the growth of the host that favours the solute most, with a chemical potential, counted from the element at 0 K, of −0.78 eV for Al, in equilibrium with solid Ti₂N from the Materials Project. It would be 1.08 eV on Ti and 6.42 eV on N, in the growth that favours each. So those differences aren't site preferences. In a growth in which the host is poorest in Al, the Mg prefers the site of Al to that of Ti by 1.14 eV. In a growth in which the host is poorest in Ti, the Mg prefers the site of Al to that of Ti by 0.17 eV. In a growth in which the host is poorest in N, the Mg prefers the site of Al to that of Ti by 1.08 eV. None of the compounds of Mg that were calculated would form first in that growth, so the heat at saturation is the same. The higher that is, the less dissolves.", "Relaxing moves the nearest atoms: 6 Ti by 0.04 Å outwards on average; 6 Al by 0.01 Å outwards on average. By the cell's stress and the host's bulk modulus, each atom of Mg would swell the crystal by 4.2 Å³, or 32% of a mean atom's volume. No moment was put on the solute."]}, "run_times": {"this_property": ["Choice of a supercell: 2 s on 16 vCPUs (Intel Xeon).", "r²SCAN single point, 3 runs (8 atoms, 2,160 k-points): 15 to 16 s each on 4 vCPUs, summing to 46 s.", "r²SCAN single point, 6 runs (96 atoms): from 66 s (18 k-points, spin-polarised) to 3.3 min (180 k-points) on 16 vCPUs (AMD EPYC), summing to 12 min.", "r²SCAN relaxation in a fixed cell, 6 runs (96 atoms, 18 k-points): from 40 s to 88 s (both of those: 4 steps) on 16 vCPUs (AMD EPYC), summing to 7.0 min.", "Together these used 5.1 vCPU-hours.", "Its runs, timed or not, include those on the perfect crystal, but not any shared ones behind its elements' energies and its competing phases."]}}